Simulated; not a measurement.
{"formula": "Np3Se5", "space_group": "Pnma", "property": "relaxed structure and formation energy", "method": {"name": "r²SCAN", "program": "dft", "known_error": "On compounds of Pa to Cm in our tests, with or without rVV10, it missed over 50 measured formation enthalpies by 0.07 to 0.08 eV per atom and 147 volumes by 2.2% on average."}, "notes": ["A learned potential took the relaxation's first steps, and DFT finished it. No distortion of lower symmetry was looked for, except any that an order of spins or orbitals brings, so the crystal may be unstable against one.", "The values with spin–orbit coupling rest on a further run, with no atom moved and the spins started along c. All the others leave it out. With Pa to Cm we haven't tested the coupling's effect on the formation energy against measurement, and it can differ much between functionals and between programs.", "The hull is built from a list of measured and predicted phases of these elements, in the same method. Most of those were relaxed by a learned potential and then loosely by DFT, which in a few left the potential's cell as it was.", "In our tests the cohesive energies of Th to Cm missed by up to 1 eV per atom.", "A label such as Np1 counts that element's sites, in the structure's order.", "The formation energy is relative to α-Np and trigonal Se.", "Our list of phases has no other structure of this formula, so none was compared.", "A partly filled 5f shell has several states in r²SCAN, and a calculation can end in one that is up to 0.1 eV per atom above the lowest, with another gap and another ranking of the magnetic orders.", "The moments on neptunium are the spins alone, without the orbital moment, which opposes the spin and is usually as large or larger. The real moments on neptunium, and their order, may be quite different, or they may vanish.", "Neptunium has no stable isotope, so this crystal is radioactive.", "Its band edges weren't searched for again with spin–orbit coupling, so its gap with that may be too wide. Its two gaps alone don't show whether spin–orbit coupling has inverted the bands.", "With spin–orbit coupling a gap in r²SCAN is usually too narrow, unless the bands are inverted, so it needn't be nearer the real one than the gap without.", "r²SCAN can choose the wrong magnetic order, or give one to a crystal that really has none."], "structure": {"cell": {"a": 12.426, "b": 8.423, "c": 7.857}, "sites": [["Np", "4c", 0.0048, 0.25, 0.0617], ["Np", "8d", 0.1768, 0.4982, 0.5221], ["Se", "4c", 0.0009, 0.25, 0.4564], ["Se", "4c", 0.1868, 0.25, 0.8331], ["Se", "4c", 0.2874, 0.25, 0.3068], ["Se", "8d", 0.0971, 0.5388, 0.1671]], "relaxed_in": "r²SCAN", "before_relaxation": {"source": "a measured one from the Crystallography Open Database", "space_group": "Pnma", "cell": {"a": 12.286, "b": 8.35, "c": 7.758}, "sites": [["Np", "4c", 0.0076, 0.25, 0.0738], ["Np", "8d", 0.1776, 0.5005, 0.5277], ["Se", "4c", 0.0012, 0.25, 0.4574], ["Se", "4c", 0.1861, 0.25, 0.8314], ["Se", "4c", 0.2843, 0.25, 0.3066], ["Se", "8d", 0.0949, 0.5436, 0.1679]]}}, "values": {"formation_energy_eV_per_atom": -1.865, "energy_above_hull_meV_per_atom": 0, "cohesive_energy_eV_per_atom": 5.08, "band_gap_eV": 0.39, "gap_is_direct": true, "least_direct_gap_eV": 0.39, "density_g_per_cm3": 8.93, "volume_Å3_per_atom": 25.7, "magnetic_order": "ferromagnetic", "kind_of_order_is_decided_in_this_method": true, "net_moment_μB_per_formula_unit": 11.0, "formation_energy_with_spin_orbit_eV_per_atom": -1.803, "band_gap_with_spin_orbit_eV": 0.24, "dimensions_of_bonding": 3, "is_polar": false, "nearest_neighbours_Å": {"Np–Se": 2.81}, "neighbours": {"Np1": "7 Se at 2.81 to 3.10 Å", "Np2": "8 Se at 2.98 to 3.22 Å", "Se1": "5 Np (4 at 3.07 and 1 at 3.10 Å)", "Se2": "5 Np (1 at 2.89, 2 at 3.09 and 2 at 3.22 Å)", "Se3": "5 Np (1 at 2.89, 2 at 3.02 and 2 at 3.11 Å)", "Se4": "4 Np at 2.81 to 3.05 Å"}, "lowest_mixture_of_other_formulas": [{"formula": "Np2Se3", "space_group": "Pnma", "share_of_atoms": 0.625, "formation_energy_eV_per_atom": -1.964, "structure_is_by_analogy": true}, {"formula": "NpSe2", "space_group": "Pbcm", "share_of_atoms": 0.375, "formation_energy_eV_per_atom": -1.69, "structure_is_by_analogy": true}], "energy_above_that_mixture_meV_per_atom": -3}, "measured": ["Measured at 100 K: a = 12.286 Å, b = 8.350 Å and c = 7.758 Å (Jin et al., Inorganic Chemistry, 2010; COD 4324352). The relaxed volume is 3.3% larger. In the measured cell, the relaxed fractional coordinates put every atom within 0.10 Å of its measured place.", "The measured magnetic order is antiferromagnetic, down to 5 K, by magnetic susceptibility, on crushed single crystals (Jin et al., Inorganic Chemistry, 2011).", "The measured Néel temperature is 36 K, by magnetic susceptibility, on crushed single crystals (Jin et al., Inorganic Chemistry, 2011).", "The measured effective moment of the f ion is 2.9 ± 0.2 μB, a mean over the Np³⁺ and Np⁴⁺ ions, fitted from 70 to 300 K, by magnetic susceptibility, on ground single crystals (Jin et al., Inorganic Chemistry, 2011).", "A real order can be non-collinear, or repeat over a longer distance than any of the few arrangements that are calculated.", "Measured: volume 24.87 Å³/atom (100 K, diffraction)."], "notes_on_the_results": {"notes": ["Through its 7 Se, Np1 shares edges with 10 Np, and corners with 4 Np. Through its 8 Se, Np2 shares faces with 4 Np, edges with 5 Np, and corners with 8 Np.", "The relaxed crystal is itself among the listed phases, one from the Materials Project, and the Materials Project or the COD lists a sample in its space group.", "The band gap is direct, at Γ. Both edges of the gap belong to the majority spin. r²SCAN puts the filled 5f levels of neptunium too high and the empty ones too low, so the real gap may be much wider than r²SCAN's."]}, "run_times": {"relaxation_and_ground_state": ["The learned potential PET-OMat, first guess at the structure, which DFT may not use (32 atoms): 7 s on 4 vCPUs (AMD EPYC).", "r²SCAN single point, 17 runs (spin-polarised): from 2.1 min (32 atoms, 24 k-points, light settings) to 27 min (64 atoms, 12 k-points, light settings) on 16 vCPUs, summing to 3.0 h.", "r²SCAN single point (64 atoms, 32 k-points, spin-polarised): 98 min on 32 vCPUs (AMD EPYC).", "r²SCAN relaxation, 2 runs (32 atoms, spin-polarised): 9.2 min (24 k-points, 8 steps) and 24 min (75 k-points, 7 steps) on 16 vCPUs (AMD EPYC).", "r²SCAN single point, with its SCF unconverged (64 atoms, 32 k-points, spin-polarised): 66 min on 16 vCPUs (Intel Xeon).", "r²SCAN single point with band energies, 3 runs (32 atoms, spin-polarised): from 3.2 min (18 k-points, bands at 15 k-points) to 28 min (64 k-points, bands at 66 k-points) on 16 vCPUs, summing to 41 min.", "r²SCAN+SOC single point with band energies (32 atoms, 18 k-points, bands at 15 k-points): 97 min on 16 vCPUs (Intel Xeon).", "Together these used 163 vCPU-hours."]}}